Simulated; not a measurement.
{"formula": "LaPt5", "space_group": "P6/mmm", "property": "electric field gradients and quadrupole couplings", "method": {"name": "r²SCAN", "program": "dft", "known_error": "In our tests on 74 crystals, 83 quadrupole couplings of various elements lay typically 10% from the measured ones, and within 25% four times in five, though small ones can be far off."}, "notes": ["The gradients are for atoms at rest. Vzz is the tensor's principal value of largest size. A coupling is the size of eQVzz/h, for the isotope's tabulated quadrupole moment Q (Stone, IAEA, INDC(NDS)-0833, 2021). A site's number counts its element's sites in the structure's order.", "Spin–orbit coupling is left out, which can move the gradients at and beside Pt. In our tests it moved some heavy elements' by next to nothing, and Bi's in Bi₂Se₃ by over half."], "caution": "Some of these results are doubtful; see the notes after them.", "values": {"sites": {"La": {"Vzz_1e21_V_per_m2": 14.6, "asymmetry": 0.0, "Vzz_axis": "along c", "isotope": "139La", "quadrupole_coupling_size_MHz": 72.9, "highest_NQR_line_MHz": 15.6}, "Pt1": {"Vzz_1e21_V_per_m2": null}, "Pt2": {"Vzz_1e21_V_per_m2": null}}}, "structure": {"cell": {"a": 5.419, "c": 4.405}, "sites": [["La", "1a", 0, 0, 0], ["Pt", "2c", "1/3", "2/3", 0], ["Pt", "3g", 0.5, 0, 0.5]], "relaxed_in": "r²SCAN", "starting_structure": "a measured one from the Crystallography Open Database"}, "ground_state": {"method": "r²SCAN", "program": "dft", "energy_above_hull_meV_per_atom": 0, "magnetic_order": "none"}, "notes_on_the_results": {"notes": ["In 10²¹ V/m², Vzz comes out as −15.8 (asymmetry 0.00) at Pt1 and +16.8 (asymmetry 0.99) at Pt2. That isn't given as a value, since it's what is left of large parts that cancel, on which our codes have disagreed.", "Where the asymmetry is near 1, Vzz's sign and axis say little."]}, "run_times": {"this_property": ["r²SCAN single point with electric field gradients, 2 runs (6 atoms): 11 s (2,160 k-points) and 24 s (4,275 k-points) on 4 vCPUs (AMD EPYC)."]}}